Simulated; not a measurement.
{"subject": "Diffusion of one N adatom on Ta(110)", "series": ["Adatoms on Ta(110), in which the adatom changes", "N adatoms on metals' bcc (110) faces, in which the substrate's metal changes"], "substrate": "The cell has Ta₆₄ and one adatom, in 11.41 × 11.41 Å at 109°, and is 22.5 Å high. It was cut from the bcc crystal (a = 3.294 Å in r²SCAN+rVV10), with close-packed rows along x, and its lowest 32 atoms are held. The clean slab was relaxed in each semilocal method, also from one random shake, which found nothing lower by over 0.02 eV. No other reconstruction was tried, whatever the real face does.", "method": {"r²SCAN+rVV10": "Plane-wave PAW in the DFT code, with a cutoff of 510 eV (the middle of a smooth one), 3 × 3 k-points centred on Γ, Gaussian smearing of 0.15 eV extrapolated to zero, and a dipole correction. Sites and saddles were run without spin, unless a test of each found a lower magnetic state. Each site and saddle is converged to 0.03 eV/Å on DFT's own forces, and each saddle's DFT curvature along its path is negative or nearly zero, unless a doubt says otherwise. Forces had an SCF tolerance of 1e-6 eV an atom, which is looser than the default. Each energy had the default, and the program's search for lower electronic states.", "PBEsol": "Converged in the same way at its own lattice constant (-0.4%), with a cutoff of 510 eV. Its points began at r²SCAN+rVV10's, and it had no search of its own for other sites or paths.", "RPBE": "Converged in the same way at its own lattice constant (+1.4%), with a cutoff of 510 eV. Its points began at r²SCAN+rVV10's, and it had no search of its own for other sites or paths.", "search": "The learned potential PET-MAD-S v1.6.0, corrected to this case's 16 r²SCAN+rVV10 points, proposed the structures. From 6 unlike places it found 2 sites and traced 6 paths between sites. Exchange with the surface's atoms isn't covered. Every energy here is DFT's, but which sites a saddle joins, and the stability of each point in other directions, rest on that corrected potential.", "left_out": "The energies have no zero-point or thermal part, and no spin–orbit coupling. The cell is neutral, and the surface has no defects but those named."}, "known_errors": ["Against 87 measured barriers on flat faces, mostly of metals, r²SCAN+rVV10's median error is 26% (0.08 eV), more often too high than too low, which misses our mark of 20%. Between cases that share an adatom or a substrate and differ by over 0.1 eV, it has the right order in 169 of 186 pairs, with a mean error of 47% of the mean difference. The measurements have errors too, and those of different laboratories sometimes differ severalfold. On the 67 that all three have, the median errors are 25% in r²SCAN+rVV10, 26% in PBEsol and 19% in RPBE.", "Against 26 measured adsorption energies of metal atoms, nearly all on metals, r²SCAN+rVV10's median error is 26% (0.53 eV; always guessing the measured median gives 15%), and it binds too strongly in 21. That misses our mark of 10%.", "A harder search from other starts, begun on another potential, was made for 24 random cases of this sort. It changed none of 31 barriers by over 0.03 eV, and 2 more had a value in only one of the searches. Rearranged structures are only met by chance, and it met one over 0.1 eV below the usual search's lowest in 1 of those cases. In one its lowest site was 1.6 eV (20%) higher.", "In 15 random cases on flat metals, two more layers with a finer k-mesh and more vacuum changed barriers by a mean of 0.01 eV (2% of their mean size) and at most 0.03 eV, and adsorption energies by a mean of 0.04 eV (1% or less of their mean size) and at most 0.14 eV. In 1 case the larger cell gave no barrier. In one more the two cells' lowest sites were unlike structures, 2.8 eV apart.", "In 11 random cases on flat metals, a wider cell changed barriers by a mean of 0.01 eV (3% of their mean size) and at most 0.07 eV, and adsorption energies by a mean of 0.04 eV (1% of their mean size) and at most 0.11 eV. In one more the two cells' lowest sites were unlike structures, 1.1 eV apart."], "meanings": "An adsorption energy is from the clean slab and the free atom, and is negative where the atom binds. A barrier for hopping is the highest saddle on the lowest route that was found from the adatom's lowest site to a copy of it, less that site's energy. A structure counts as rearranged, and not as a site, if an atom of the slab has left its place, or if the adatom lies over 2 Å below where it would touch the slab from above (by covalent radii).", "energies_eV": {"barrier for hopping, in the easiest direction": {"r²SCAN+rVV10": 1.552, "PBEsol": 1.519, "RPBE": 1.268}, "adsorption energy": {"r²SCAN+rVV10": -8.328, "PBEsol": -8.721, "RPBE": -7.791}}, "agreement_between_methods": ["The barrier for hopping spans 0.284 eV among these 3 methods, or 20% of their mean size.", "The adsorption energy spans 0.930 eV among these 3 methods, or 11% of their mean size.", "They agree on the sign of each energy that more than one of them gives."], "rates_per_second": {"about": "At 25, 100, 250 and 400 °C, for crossing one copy of that saddle from the site that its barrier counts from, by transition-state theory with no tunnelling or recrossing. Every method takes r²SCAN+rVV10's prefactors, which treat the adatom alone, on a held slab, as a quantum harmonic oscillator. The prefactors haven't been checked against measurements, and an error of 0.1 eV in a barrier changes a rate 49-fold at 25 °C and 5.6-fold at 400 °C.", "hopping, in the easiest direction": {"prefactor": "6.8e12, 6.9e12, 7.0e12, 7.0e12 (from vibrations of 9.5, 13.0 and 21.2 THz at the site, and 18.2 and 20.4 THz across the saddle)", "r²SCAN+rVV10": "4.0e-14, 7.5e-9, 7.8e-3, 1.7e1", "PBEsol": "1.4e-13, 2.1e-8, 1.6e-2, 3.0e1", "RPBE": "2.5e-9, 5.2e-5, 4.2e0, 2.3e3", "fastest_over_slowest": "6.3e4, 6.9e3, 5.4e2, 1.3e2"}}, "routes_in_r²SCAN+rVV10": {"barrier for hopping, in the easiest direction": "Routes of this height span the whole plane. On the corrected potential one of them has 3 moves, of 1.1, 1.8 and 1.1 Å, and advances by (2.9, 0.0) Å."}, "sites_and_saddles_in_r²SCAN+rVV10": {"lowest site": {"place": "a long bridge (the lattice's own site)", "nearest_neighbours_A": "2 Ta at 2.02, 2 Ta at 2.22, 1 Ta at 2.42", "height_over_the_clean_slab's_outermost_atom_A": 0.27, "most_displaced_atom_of_the_slab": "Ta, by 0.38 Å", "adatom's_Bader_charge_e": -1.73, "adatom's_Hirshfeld_moment_muB": 0.0, "change_in_the_work_function_eV": -0.08, "atoms_around_the_adatom_A": "N 0.00 0.00 0.00; Ta 1.16 1.64 -0.17; Ta -1.16 -1.64 -0.17; Ta 1.80 -1.27 -0.29; Ta -1.80 1.27 -0.29; Ta 0.00 0.00 -2.42; Ta -0.92 2.69 -2.48; Ta -2.85 -0.03 -2.48; Ta 2.85 0.03 -2.48; Ta 0.92 -2.70 -2.48; Ta -3.89 -1.33 -0.26; Ta -0.04 4.11 -0.26; Ta 3.89 1.33 -0.25; Ta 0.04 -4.11 -0.26"}, "saddle of the hop": {"energy_over_the_lowest_site_eV": 1.552, "place": "a short bridge", "nearest_neighbours_A": "2 Ta at 1.91", "height_over_the_clean_slab's_outermost_atom_A": 1.23, "most_displaced_atom_of_the_slab": "Ta, by 0.17 Å", "adatom's_Bader_charge_e": -1.42, "adatom's_Hirshfeld_moment_muB": 0.0, "change_in_the_work_function_eV": -0.01, "adatom's_rough_share_of_the_motion_along_the_path": 0.87, "atoms_around_the_adatom_A": "N 0.00 0.00 0.00; Ta -0.56 1.45 -1.12; Ta 0.56 -1.45 -1.12; Ta -2.38 -1.29 -1.18; Ta 2.38 1.29 -1.18; Ta 1.43 0.00 -3.44; Ta -1.43 0.00 -3.44; Ta 3.42 -1.39 -1.23; Ta -3.43 1.39 -1.23"}, "other site 1": {"energy_over_the_lowest_site_eV": 0.592, "place": "a threefold site", "nearest_neighbours_A": "2 Ta at 1.99, 1 Ta at 2.00", "height_over_the_clean_slab's_outermost_atom_A": 1.02, "most_displaced_atom_of_the_slab": "Ta, by 0.27 Å", "adatom's_Bader_charge_e": -1.54, "adatom's_Hirshfeld_moment_muB": 0.0, "change_in_the_work_function_eV": -0.08, "atoms_around_the_adatom_A": "N 0.00 0.00 0.00; Ta -1.52 -0.88 -0.94; Ta 0.33 1.73 -0.94; Ta 1.47 -1.04 -0.87; Ta -2.61 1.84 -1.04; Ta -0.62 0.44 -3.27; Ta -0.59 -3.63 -1.04; Ta 3.22 1.77 -1.04; Ta 0.35 -2.25 -3.21; Ta 2.23 0.42 -3.21"}}, "clean_surface": {"work_function_eV": {"r²SCAN+rVV10": 4.99, "PBEsol": 4.88, "RPBE": 4.65}, "top_layer's_d_band_centre_from_the_Fermi_level_eV": {"r²SCAN+rVV10": {"Ta": 1.23}}}, "free_atom": {"moment_muB": {"r²SCAN+rVV10": 3.0, "PBEsol": 3.0, "RPBE": 3.0}}, "run_times": ["r²SCAN+rVV10 relaxation of a bulk metal in the DFT code (1 atoms): 12 s on 8 vCPUs (AMD EPYC).", "r²SCAN+rVV10 relaxation of a clean slab (64 atoms): 846 s on 16 vCPUs (AMD EPYC).", "search for sites and paths on the learned potential PET-MAD-S v1.6.0 (65 atoms): 145 s on 8 vCPUs (AMD EPYC).", "r²SCAN+rVV10 single points that steer the search in the DFT code, 2 runs (65 atoms): 456 to 472 s each on 16 vCPUs (AMD EPYC 9755, Intel Xeon).", "search for sites and paths on the learned potential PET-MAD-S v1.6.0, corrected to the DFT points so far, 4 runs (65 atoms): 123 to 215 s each on 8 vCPUs (AMD EPYC, Intel Xeon).", "r²SCAN+rVV10 points that settle a minimum, and its search for lower states, in the DFT code, 2 runs (65 atoms): 2,076 to 2,990 s each on 16 vCPUs (Intel Xeon).", "r²SCAN+rVV10 points that settle a saddle, and its search for lower states, in the DFT code (65 atoms): 5,956 s on 16 vCPUs (Intel Xeon).", "r²SCAN+rVV10 single point of a clean slab, with the search for lower states, in the DFT code (64 atoms): 969 s on 16 vCPUs (AMD EPYC).", "r²SCAN+rVV10 states of a free atom in the DFT code (1 atoms): 41 s on 8 vCPUs (AMD EPYC).", "r²SCAN+rVV10 single points for the adatom's vibrations in the DFT code, 2 runs (65 atoms): 445 to 746 s each on 16 vCPUs (AMD EPYC, Intel Xeon 6975P-C).", "PBEsol relaxation of a bulk metal in the DFT code (1 atoms): 8 s on 8 vCPUs (AMD EPYC).", "PBEsol relaxation of a clean slab, 2 runs (64 atoms): 30 to 420 s each on 16 vCPUs (AMD EPYC).", "PBEsol single point of a clean slab, with the search for lower states, in the DFT code (64 atoms): 828 s on 16 vCPUs (Intel Xeon).", "PBEsol states of a free atom in the DFT code (1 atoms): 15 s on 8 vCPUs (AMD EPYC).", "PBEsol points that settle a minimum, and its search for lower states, in the DFT code (65 atoms): 1,515 s on 16 vCPUs (AMD EPYC 9755).", "PBEsol points that settle a saddle, and its search for lower states, in the DFT code (65 atoms): 2,174 s on 16 vCPUs (Intel Xeon).", "RPBE relaxation of a bulk metal in the DFT code (1 atoms): 9 s on 8 vCPUs (AMD EPYC).", "RPBE relaxation of a clean slab, 2 runs (64 atoms): 38 to 529 s each on 16 vCPUs (AMD EPYC).", "RPBE single point of a clean slab, with the search for lower states, in the DFT code (64 atoms): 728 s on 16 vCPUs (Intel Xeon).", "RPBE states of a free atom in the DFT code (1 atoms): 16 s on 8 vCPUs (AMD EPYC).", "RPBE points that settle a minimum, and its search for lower states, in the DFT code (65 atoms): 909 s on 16 vCPUs (AMD EPYC).", "RPBE points that settle a saddle, and its search for lower states, in the DFT code (65 atoms): 847 s on 16 vCPUs (AMD EPYC)."]}